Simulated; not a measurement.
{"formula": "Ta2FeB2", "space_group": "Immm", "property": "magnetocrystalline anisotropy and orbital moments", "method": {"name": "r²SCAN with spin–orbit coupling, in the projected form, by second variation, summed by tetrahedra", "program": "dft", "known_error": "On 20 ferromagnetic metals in our tests, given their measured structures and orders, it had the measured easy direction for 16 and the anisotropy constant within a factor of two for 10, but another order can reverse its sign. r²SCAN has no unique form for spins that can tilt. On 60 random magnets with small cells, in the DFT code but with smearing, older PAW data and coarser k-meshes, the spin–orbit part in its multicollinear form, which we trust less, differed from the projected form's by a median of 21%, and had the other sign for 6. In the projected form, second variation came within 10% of self-consistent runs for 56 of the 58 of those that had both."}, "notes": ["The anisotropy field is 2K/M, the magnetic hardness is √(K/μ₀M²), and the bound on the energy product is for a coercivity as large as that field.", "With so heavy an element, second variation can be a third off a self-consistent result.", "The anisotropy is for 0 K, and includes the dipolar energy. We haven't tested the orbital moments against measurements.", "The remaining notes are on the crystal's structure and ground state.", "r²SCAN puts the magnetic metals Cr, Fe and Co too low in energy beside many of their compounds, so one that has been made can seem unstable, most of all where that element is among its competing phases.", "r²SCAN can give a metal moments that are too large, or that the real one lacks, and can choose the wrong order."], "values": {"anisotropy_constant_MJ_per_m3": 0.93, "anisotropy_energy_meV_per_magnetic_atom": 0.32, "easy_axis": "b", "hard_axis": "c", "direction_is_clear_of_the_k_point_error": true, "anisotropy_field_T": 5.5, "magnetic_hardness_parameter": 2.53, "bound_on_the_energy_product_kJ_per_m3": 36, "spin_magnetisation_T": 0.43, "orbital_moments_μB": {"spins along b": {"Ta": 0.002, "Fe": 0.113, "B": 0.0}, "spins along a": {"Ta": 0.009, "Fe": 0.13, "B": -0.003}}}, "structure": {"cell": {"a": 3.243, "b": 4.761, "c": 7.241}, "sites": [["Ta", "4i", 0, 0, 0.29], ["Fe", "2b", 0, 0.5, 0.5], ["B", "4g", 0, 0.3081, 0]], "relaxed_in": "r²SCAN", "starting_structure": "a calculated one from the Alexandria database"}, "ground_state": {"method": "r²SCAN", "program": "dft", "energy_above_hull_meV_per_atom": 60, "magnetic_order": "ferromagnetic"}, "notes_on_the_results": {"notes": ["Spin–orbit coupling is added to the collinear state by second variation. In r²SCAN the spin moments within atomic spheres are Fe 2.00 μB.", "The easiest direction is b. Spins along a cost 0.324 meV per magnetic atom more, and along c, the hardest, 1.545. The barrier between the first two is K = 0.93 MJ/m³, to within about 0.04 from the k-points and how they are summed.", "In meV per magnetic atom, the energy along a less that along b is made of +0.345 from spin–orbit coupling in second variation with smearing, −0.012 from removing the smearing and −0.009 from the dipolar fields between the atoms (without a sample's shape). Half the change in each element's spin–orbit energy is Ta +0.518, Fe −0.066, B +0.000. That splits what two elements cause together equally between them, and would add up to the first part if second order were exact.", "Orbital moments are means over a site's atoms, projected on orthogonalised (Löwdin) atomic orbitals, in second variation, and positive where parallel to the atom's spin.", "The dipolar part is summed over the spin density of the run without spin–orbit coupling. It leaves out each atom's field on itself, taking an atom to be all the points that lie nearest to it. With touching spheres as the atoms, it would be −0.010 meV per magnetic atom, in place of −0.009.", "In its projected form, r²SCAN sees the spin density only along the direction that is being tested, so a tilt of the spins away from that direction has no exchange field.", "The finest k-mesh has 18,225 points. The directions' energies are summed on it by tetrahedra, which have no smearing but converge more slowly with the k-mesh. The density, the spin and orbital moments and the elements' shares have a Gaussian smearing of 0.1 eV. The PAW data and the cutoff, of 561 eV, are the defaults of the DFT code.", "The remaining notes are on the crystal's structure and ground state.", "The crystal lies 60 meV per atom above another structure of this formula, in space group P4/mbm."]}, "run_times": {"this_property": ["r²SCAN single point (5 atoms, 675 k-points, spin-polarised): 25 s on 4 vCPUs (Intel Xeon).", "NumPy and SciPy, dipolar sum over the spin density: 4 s on 4 vCPUs (Intel Xeon).", "r²SCAN single point with force-theorem magnetic anisotropy, continued from the converged state, 2 runs (5 atoms, 675 k-points, spin-polarised): 6.0 min (5,400-point k-mesh for the non-self-consistent bands) and 13 min (18,225-point k-mesh for the non-self-consistent bands) on 4 vCPUs (Intel Xeon).", "Together these used 77 vCPU-minutes."]}}